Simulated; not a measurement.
{"formula": "La8Ir3Pt2", "space_group": "P-1", "property": "electric field gradients and quadrupole couplings", "method": {"name": "r²SCAN", "program": "dft", "known_error": "These runs use's own PAW data, which differ from the ground state's."}, "notes": ["The gradients are for atoms at rest. Vzz is the tensor's principal value of largest size. A coupling is the size of eQVzz/h, for the isotope's tabulated quadrupole moment Q (Stone, IAEA, INDC(NDS)-0833, 2021). A site's number counts its element's sites in the structure's order.", "Spin–orbit coupling is left out, which can move the gradients at and beside Ir and Pt. In our tests it moved some heavy elements' by next to nothing, and Bi's in Bi₂Se₃ by over half.", "We haven't compared a gradient at Pt with measurement, so the known error doesn't cover it."], "caution": "Some of these results are doubtful; see the notes after them.", "structure": {"cell": {"a": 7.373, "b": 7.676, "c": 8.241, "alpha": 104.26, "beta": 114.46, "gamma": 96.55}, "sites": [["La", "2i", 0.1791, 0.4052, 0.7034], ["La", "2i", 0.2317, 0.9266, 0.799], ["La", "2i", 0.3028, 0.3715, 0.2038], ["La", "2i", 0.3034, 0.8757, 0.2546], ["Ir", "1a", 0, 0, 0], ["Ir", "2i", 0.477, 0.7046, 0.0355], ["Pt", "2i", 0.2899, 0.666, 0.5103]], "relaxed_in": "r²SCAN", "starting_structure": "a calculated one from the Alexandria database"}, "values": {"sites": {"La1": {"Vzz_1e21_V_per_m2": -10.8, "asymmetry": 0.54, "isotope": "139La", "quadrupole_coupling_size_MHz": 54.0, "highest_NQR_line_MHz": 11.2}, "La2": {"Vzz_1e21_V_per_m2": -5.61, "asymmetry": 0.44, "isotope": "139La", "quadrupole_coupling_size_MHz": 28.0, "highest_NQR_line_MHz": 5.87}, "La3": {"Vzz_1e21_V_per_m2": 6.41, "asymmetry": 0.92, "isotope": "139La", "quadrupole_coupling_size_MHz": 31.9, "highest_NQR_line_MHz": 6.22}, "La4": {"Vzz_1e21_V_per_m2": 5.46, "asymmetry": 0.66, "isotope": "139La", "quadrupole_coupling_size_MHz": 27.2, "highest_NQR_line_MHz": 5.57}, "Ir1": {"Vzz_1e21_V_per_m2": -20.2, "asymmetry": 0.79, "Vzz_axis": "towards a neighbouring La", "isotope": "191Ir", "quadrupole_coupling_size_MHz": 399, "highest_NQR_line_MHz": 219}, "Ir2": {"Vzz_1e21_V_per_m2": -21.3, "asymmetry": 0.48, "Vzz_axis": "at 81° to its shortest bond (to La)", "isotope": "191Ir", "quadrupole_coupling_size_MHz": 421, "highest_NQR_line_MHz": 218}, "Pt": {"Vzz_1e21_V_per_m2": -20.1, "asymmetry": 0.73}}}, "ground_state": {"method": "r²SCAN", "program": "dft", "energy_above_hull_meV_per_atom": 45, "magnetic_order": "none"}, "notes_on_the_results": {"notes": ["By Löwdin's projections in the DFT code, Ir1's d orbitals hold 8.10 electrons, and dxy + dx²−y² − (dxz + dyz)/2 − dz² is −0.03, with z along the axis of Vzz; Ir2's d orbitals hold 8.09 electrons, and dxy + dx²−y² − (dxz + dyz)/2 − dz² is +0.01, with z along the axis of Vzz. These counts move charge from anions to cations, so they compare only between sites with like neighbours, and to about 0.03 electron. A positive imbalance makes Vzz more positive, but uneven p orbitals, which aren't counted, often outweigh it.", "The gradient at Pt is what is left of large parts that cancel.", "The gradient at Ir1 and Ir2 is less sure than the known error says.", "At La1, La2, La3, La4 and Pt, a coarser mesh of k-points may change the gradient by up to a quarter, or by 0.04 × 10²¹ V/m² where it is small.", "Where the asymmetry is near 1, Vzz's sign and axis say little."]}, "run_times": {"this_property": ["r²SCAN single point with electric field gradients (13 atoms, 567 k-points): 3.6 min on 16 vCPUs (Intel Xeon).", "r²SCAN single point with electric field gradients on a coarser k-mesh as a check (13 atoms, 280 k-points): 53 s on 16 vCPUs (Intel Xeon).", "r²SCAN single point (13 atoms, 280 k-points): 57 s on 16 vCPUs (AMD EPYC).", "Together these used 87 vCPU-minutes."]}}